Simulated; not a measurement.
{"material": "Re(0001) on ZrO₂(001) (baddeleyite structure)", "family": "metal films on oxides and halides", "design": {"metal": "Re(0001)", "substrate": "ZrO2(001)"}, "interface": "Re(0001) on ZrO₂(001) (baddeleyite structure)", "metal_structure": "hcp", "model": "A clean film on a clean face, at 0 K. It is strained to a common cell with at least six of its atoms to a layer, and never to a smaller one or a multiple of that, even where the two lattices match, so it usually meets the face at many different sites. The work of adhesion is the work to part them, or twice the metal's surface energy if that is less. The contact angle follows from it by the Young–Dupré equation.", "method": "r²SCAN+rVV10 with PAW at 450 eV, in the DFT code. The learned potential PET-MAD searched for the face's reconstruction and the film's placing, and DFT relaxed the lowest that it found, with the ceramic's lower half held and the film's outer layers rigid. There is no dipole correction. Each material's crystal and surface energy, and an insulator's band edges, were calculated once beforehand, and aren't among this design's timed runs.", "check_against_measurements": {"summary": "The work of adhesion was compared with published wetting, mostly read at second hand (Harding 1970, Ogino 1973, Li 1992, Gladkikh 2015, and others). Nearly all is of liquid drops, whose works were divided by 0.78, the median ratio of the liquids' measured tensions to the calculated surface energies. On 46 pairs, changes were 0.73 J/m² off, against 0.84 for predicting none, but changes of substrate alone were no better than predicting none, and Fe, Co and Ni on silica came out about 1 J/m² too low. So the least change is supported only for a change of metal. A single contact angle, fitted to all pairs, does better, at 0.60. Pairs that reacted in the laboratory were left out, though some are allowed here, such as Ti on MgO. The angle was not scored, and the height and the barrier are unchecked. Three pairs that were found later, on Y₂O₃ and BaTiO₃, were missed by 0.4 to 0.6 J/m², and leave those figures nearly as they are. Only 16 of the listed crystals were compared, so the rest are unchecked, as are films of Sb, Bi and compounds.", "properties": {"work of adhesion": {"bar": "missed, with an error in a change of 0.73 J/m² where at most 0.45 was allowed, and 73% of signs right where 80% were needed", "least_change_taken_as_resolved": "0.8 J/m²"}}, "failed": {"a work of adhesion's change between two substrates": "an error in a change of 0.68 J/m², against a bar of 0.45 and 0.60 for predicting no change"}}, "known_limit": "The work to part is the strained film's, while the metal's surface energy is the unstrained one. The contact angle, the cap on the work of adhesion and any interface energy therefore mix the two, and may be biased where the strain changes the film's area by over 5%, as it does in this cell. The size of that bias wasn't calculated.", "caution": "Some of these results are doubtful; see the notes after them.", "work_of_adhesion_J_per_m2": 1.87, "work_to_part_J_per_m2": 1.87, "work_to_part_before_sides_relax_J_per_m2": 2.81, "work_to_part_by_PET_MAD_J_per_m2": 1.71, "given_back_as_sides_relax_J_per_m2": {"film": 0.29, "ceramic": 0.65}, "contact_angle_degrees": 115, "metal_surface_energy_J_per_m2": 3.21, "ceramic_surface_energy_mean_of_both_faces_J_per_m2": 1.85, "first_layer_above_highest_ceramic_atom_angstrom": 1.4, "first_layer_to_nearest_ceramic_atom": {"Re–O": {"least_angstrom": 2.06, "mean_angstrom": 2.3, "film_atoms": 15, "film_atoms_near_the_least": 13, "near_means_within_angstrom": 0.35}, "Re–Zr": {"least_angstrom": 2.79, "mean_angstrom": 3.12, "film_atoms": 15, "film_atoms_near_the_least": 6, "near_means_within_angstrom": 0.35}}, "in_the_top_angstrom_of_a_cell_of_the_bare_face": "2 O and 1 Zr", "area_angstrom2": 107.4, "film_principal_strains": [0.0674, 0.0222], "angle_as_laid_between_film_shortest_in_plane_bond_and_face_shortest_repeat_degrees": 14.3, "k_mesh": [3, 3, 1], "electron_barrier_with_HSE06_edges_eV": 1.47, "ceramic_HSE06_gap_on_its_mesh_eV": 5.23, "barrier_range_over_the_middle_atoms_eV": 0.61, "barrier_definition": "The bulk's HSE06 conduction edge, lined up on the electrostatic potential at the slab's middle atoms, less the slab's r²SCAN+rVV10 Fermi level. The range is the span of those atoms' line-ups. That span is between single sites of a thin, relaxed slab, and isn't the mean's error. In 173 test designs the innermost atoms alone moved the mean by at most about 0.25 eV.", "bulk_HSE06_and_r2SCAN_edges_seconds_on_16_CPUs": 103, "crystals": ["ZrO₂ is indexed in P21/c, with a = 5.131 Å, b = 5.232 Å, c = 5.290 Å, β = 99.2°, as DFT relaxed it."], "structure_relaxed_by_PET_MAD": {"cell_angstrom": [[10.261, 0.0, 0.0], [0.0, 10.465, 0.0], [0.0, 0.0, 29.21]], "elements": ["O", "O", "O", "O", "O", "O", "O", "O", "Zr", "Zr", "Zr", "Zr", "Zr", "Zr", "Zr", "Zr", "O", "O", "O", "O", "O", "O", "O", "O", "O", "O", "O", "O", "O", "O", "O", "O", "Zr", "Zr", "Zr", "Zr", "Zr", "Zr", "Zr", "Zr", "O", "O", "O", "O", "O", "O", "O", "O", "O", "O", "O", "O", "O", "O", "O", "O", "Zr", "Zr", "Zr", "Zr", "Zr", "Zr", "Zr", "Zr", "O", "O", "O", "O", "O", "O", "O", "O", "O", "O", "O", "O", "O", "O", "O", "O", "Zr", "Zr", "Zr", "Zr", "Zr", "Zr", "Zr", "Zr", "O", "O", "O", "O", "O", "O", "O", "O", "Re", "Re", "Re", "Re", "Re", "Re", "Re", "Re", "Re", "Re", "Re", "Re", "Re", "Re", "Re", "Re", "Re", "Re", "Re", "Re", "Re", "Re", "Re", "Re", "Re", "Re", "Re", "Re", "Re", "Re", "Re", "Re", "Re", "Re", "Re", "Re", "Re", "Re", "Re", "Re", "Re", "Re", "Re", "Re", "Re", "Re", "Re", "Re", "Re", "Re", "Re", "Re", "Re", "Re", "Re", "Re", "Re", "Re", "Re", "Re"], "positions_angstrom": [[1.502, 1.522, 5.5], [1.502, 6.755, 5.5], [6.633, 1.522, 5.5], [6.633, 6.755, 5.5], [3.831, 4.196, 5.853], [3.831, 9.428, 5.853], [8.961, 4.196, 5.853], [8.961, 9.428, 5.853], [0.28, 0.241, 6.418], [0.28, 5.473, 6.418], [5.411, 0.241, 6.418], [5.411, 5.473, 6.418], [2.656, 2.786, 6.655], [2.656, 8.018, 6.655], [7.787, 2.786, 6.655], [7.787, 8.018, 6.655], [4.166, 1.551, 7.164], [4.166, 6.784, 7.164], [9.296, 1.551, 7.164], [9.296, 6.784, 7.164], [1.073, 3.913, 7.59], [1.073, 9.145, 7.59], [6.204, 3.913, 7.59], [6.204, 9.145, 7.59], [1.43, 1.223, 8.071], [1.43, 6.456, 8.071], [6.561, 1.223, 8.071], [6.561, 6.456, 8.071], [3.413, 3.55, 8.598], [3.413, 8.782, 8.598], [8.543, 3.55, 8.598], [8.543, 8.782, 8.598], [5.085, 2.394, 9.004], [5.085, 7.626, 9.004], [10.216, 2.394, 9.004], [10.216, 7.626, 9.004], [2.214, 4.996, 9.369], [2.214, 10.229, 9.369], [7.345, 4.996, 9.369], [7.345, 10.229, 9.369], [3.872, 0.945, 9.763], [3.872, 6.177, 9.763], [9.002, 0.945, 9.763], [9.002, 6.177, 9.763], [0.624, 3.881, 10.402], [0.624, 9.114, 10.402], [5.754, 3.881, 10.402], [5.754, 9.114, 10.402], [1.077, 1.33, 10.725], [1.088, 6.551, 10.724], [6.211, 1.343, 10.727], [6.224, 6.558, 10.727], [2.996, 4.274, 11.28], [2.987, 9.516, 11.274], [8.116, 4.285, 11.263], [8.129, 9.522, 11.253], [4.636, 0.236, 11.653], [4.66, 5.44, 11.648], [9.772, 0.232, 11.645], [9.764, 5.476, 11.668], [1.745, 2.851, 12.036], [1.782, 8.054, 12.012], [6.875, 2.865, 12.038], [6.908, 8.089, 12.027], [3.399, 1.635, 12.476], [3.488, 6.903, 12.415], [8.527, 1.647, 12.476], [8.625, 6.957, 12.46], [0.231, 4.004, 13.016], [0.279, 9.2, 13.003], [5.371, 3.99, 13.084], [5.373, 9.234, 13.0], [0.622, 1.312, 13.428], [0.738, 6.592, 13.457], [5.75, 1.354, 13.414], [5.879, 6.607, 13.429], [2.61, 3.563, 13.892], [2.626, 8.767, 13.907], [7.814, 3.739, 13.832], [7.804, 8.938, 13.854], [4.187, 2.452, 14.336], [4.228, 7.614, 14.308], [9.322, 2.478, 14.3], [9.436, 7.814, 14.345], [1.51, 5.076, 14.666], [1.439, 10.24, 14.608], [6.704, 5.152, 14.651], [6.57, 10.307, 14.593], [3.092, 0.829, 15.053], [3.422, 5.86, 14.953], [7.904, 1.292, 15.147], [8.41, 6.22, 15.021], [5.192, 3.968, 15.861], [5.484, 8.76, 15.536], [0.461, 3.444, 15.543], [-0.46, 9.695, 15.557], [6.716, 4.409, 17.312], [8.645, 6.455, 17.099], [8.29, 9.37, 17.272], [7.49, 12.129, 17.171], [11.417, 6.077, 17.322], [10.849, 8.654, 17.065], [10.214, 11.33, 17.274], [9.495, 3.833, 17.23], [14.106, 5.383, 17.002], [13.46, 8.084, 17.34], [13.03, 10.947, 17.134], [12.07, 3.163, 17.23], [16.244, 7.444, 17.191], [15.63, 10.014, 17.23], [15.014, 12.868, 17.248], [7.892, 3.275, 19.3], [9.884, 5.383, 19.302], [9.258, 8.134, 19.269], [8.572, 10.988, 19.3], [12.708, 4.73, 19.212], [12.012, 7.51, 19.408], [11.37, 10.288, 19.275], [10.622, 13.061, 19.299], [15.36, 4.054, 19.328], [14.735, 6.773, 19.214], [14.077, 9.664, 19.315], [13.368, 12.406, 19.264], [7.198, 6.109, 19.267], [6.549, 8.897, 19.299], [16.125, 11.695, 19.286], [6.744, 4.492, 21.485], [8.796, 6.585, 21.485], [8.112, 9.376, 21.485], [7.428, 12.166, 21.485], [11.533, 5.887, 21.485], [10.849, 8.678, 21.485], [10.165, 11.468, 21.485], [9.481, 3.794, 21.485], [14.269, 5.19, 21.485], [13.585, 7.98, 21.485], [12.901, 10.771, 21.485], [12.217, 3.097, 21.485], [16.322, 7.282, 21.485], [15.637, 10.073, 21.485], [14.953, 12.864, 21.485], [7.884, 3.329, 23.71], [9.937, 5.422, 23.71], [9.253, 8.213, 23.71], [8.568, 11.003, 23.71], [12.673, 4.725, 23.71], [11.989, 7.515, 23.71], [11.305, 10.306, 23.71], [10.621, 13.096, 23.71], [15.409, 4.027, 23.71], [14.725, 6.818, 23.71], [14.041, 9.608, 23.71], [13.357, 12.399, 23.71], [7.2, 6.12, 23.71], [6.516, 8.91, 23.71], [16.093, 11.701, 23.71]]}, "structure_relaxed_by_DFT": {"cell_angstrom": [[10.261, 0.0, 0.0], [0.0, 10.465, 0.0], [0.0, 0.0, 29.21]], "elements": ["O", "O", "O", "O", "O", "O", "O", "O", "Zr", "Zr", "Zr", "Zr", "Zr", "Zr", "Zr", "Zr", "O", "O", "O", "O", "O", "O", "O", "O", "O", "O", "O", "O", "O", "O", "O", "O", "Zr", "Zr", "Zr", "Zr", "Zr", "Zr", "Zr", "Zr", "O", "O", "O", "O", "O", "O", "O", "O", "O", "O", "O", "O", "O", "O", "O", "O", "Zr", "Zr", "Zr", "Zr", "Zr", "Zr", "Zr", "Zr", "O", "O", "O", "O", "O", "O", "O", "O", "O", "O", "O", "O", "O", "O", "O", "O", "Zr", "Zr", "Zr", "Zr", "Zr", "Zr", "Zr", "Zr", "O", "O", "O", "O", "O", "O", "O", "O", "Re", "Re", "Re", "Re", "Re", "Re", "Re", "Re", "Re", "Re", "Re", "Re", "Re", "Re", "Re", "Re", "Re", "Re", "Re", "Re", "Re", "Re", "Re", "Re", "Re", "Re", "Re", "Re", "Re", "Re", "Re", "Re", "Re", "Re", "Re", "Re", "Re", "Re", "Re", "Re", "Re", "Re", "Re", "Re", "Re", "Re", "Re", "Re", "Re", "Re", "Re", "Re", "Re", "Re", "Re", "Re", "Re", "Re", "Re", "Re"], "positions_angstrom": [[1.502, 1.522, 5.5], [1.502, 6.755, 5.5], [6.633, 1.522, 5.5], [6.633, 6.755, 5.5], [3.831, 4.196, 5.853], [3.831, 9.428, 5.853], [8.961, 4.196, 5.853], [8.961, 9.428, 5.853], [0.28, 0.241, 6.418], [0.28, 5.473, 6.418], [5.411, 0.241, 6.418], [5.411, 5.473, 6.418], [2.656, 2.786, 6.655], [2.656, 8.018, 6.655], [7.787, 2.786, 6.655], [7.787, 8.018, 6.655], [4.166, 1.551, 7.164], [4.166, 6.784, 7.164], [9.296, 1.551, 7.164], [9.296, 6.784, 7.164], [1.073, 3.913, 7.59], [1.073, 9.145, 7.59], [6.204, 3.913, 7.59], [6.204, 9.145, 7.59], [1.43, 1.223, 8.071], [1.43, 6.456, 8.071], [6.561, 1.223, 8.071], [6.561, 6.456, 8.071], [3.413, 3.55, 8.598], [3.413, 8.782, 8.598], [8.543, 3.55, 8.598], [8.543, 8.782, 8.598], [5.085, 2.394, 9.004], [5.085, 7.626, 9.004], [10.216, 2.394, 9.004], [10.216, 7.626, 9.004], [2.214, 4.996, 9.369], [2.214, 10.229, 9.369], [7.345, 4.996, 9.369], [7.345, 10.229, 9.369], [3.872, 0.945, 9.763], [3.872, 6.177, 9.763], [9.002, 0.945, 9.763], [9.002, 6.177, 9.763], [0.624, 3.881, 10.402], [0.624, 9.114, 10.402], [5.754, 3.881, 10.402], [5.754, 9.114, 10.402], [1.072, 1.332, 10.701], [1.086, 6.555, 10.698], [6.212, 1.344, 10.696], [6.222, 6.562, 10.692], [2.995, 4.279, 11.262], [2.984, 9.523, 11.261], [8.122, 4.285, 11.246], [8.134, 9.524, 11.232], [4.635, 0.247, 11.659], [4.664, 5.44, 11.653], [9.777, 0.232, 11.661], [9.767, 5.482, 11.681], [1.749, 2.846, 12.045], [1.792, 8.05, 12.023], [6.89, 2.856, 12.046], [6.914, 8.089, 12.021], [3.404, 1.654, 12.437], [3.48, 6.897, 12.386], [8.529, 1.627, 12.468], [8.618, 6.965, 12.418], [0.235, 4.019, 13.013], [0.29, 9.216, 12.996], [5.385, 4.003, 13.044], [5.372, 9.239, 12.963], [0.649, 1.328, 13.404], [0.725, 6.596, 13.416], [5.759, 1.369, 13.372], [5.882, 6.605, 13.374], [2.608, 3.555, 13.88], [2.634, 8.744, 13.903], [7.818, 3.712, 13.818], [7.808, 8.942, 13.836], [4.198, 2.474, 14.343], [4.253, 7.608, 14.3], [9.341, 2.475, 14.33], [9.433, 7.836, 14.341], [1.522, 5.096, 14.628], [1.494, 10.263, 14.59], [6.711, 5.154, 14.607], [6.555, 10.314, 14.553], [3.193, 0.776, 14.988], [3.432, 5.848, 14.909], [7.931, 1.239, 15.117], [8.426, 6.218, 14.956], [5.233, 3.949, 15.773], [5.45, 8.812, 15.473], [0.487, 3.46, 15.527], [-0.412, 9.727, 15.553], [6.764, 4.397, 17.289], [8.667, 6.461, 17.07], [8.284, 9.332, 17.24], [7.482, 12.13, 17.087], [11.462, 6.056, 17.287], [10.879, 8.647, 17.06], [10.223, 11.286, 17.208], [9.48, 3.92, 17.14], [14.132, 5.391, 16.966], [13.468, 8.078, 17.326], [13.087, 10.941, 17.121], [12.112, 3.186, 17.228], [16.299, 7.45, 17.141], [15.635, 10.022, 17.216], [15.012, 12.935, 17.246], [7.944, 3.285, 19.243], [9.923, 5.39, 19.275], [9.282, 8.12, 19.225], [8.561, 11.014, 19.232], [12.734, 4.717, 19.202], [12.038, 7.505, 19.329], [11.392, 10.315, 19.225], [10.627, 13.052, 19.212], [15.371, 4.078, 19.25], [14.778, 6.786, 19.196], [14.089, 9.641, 19.289], [13.366, 12.402, 19.247], [7.216, 6.119, 19.236], [6.56, 8.906, 19.244], [16.137, 11.68, 19.237], [6.743, 4.541, 21.448], [8.795, 6.634, 21.448], [8.111, 9.425, 21.448], [7.427, 12.216, 21.448], [11.532, 5.937, 21.448], [10.848, 8.727, 21.448], [10.164, 11.518, 21.448], [9.48, 3.844, 21.448], [14.268, 5.239, 21.448], [13.584, 8.03, 21.448], [12.9, 10.82, 21.448], [12.216, 3.146, 21.448], [16.32, 7.332, 21.448], [15.636, 10.123, 21.448], [14.952, 12.913, 21.448], [7.883, 3.379, 23.672], [9.936, 5.472, 23.672], [9.252, 8.262, 23.672], [8.567, 11.053, 23.672], [12.672, 4.774, 23.672], [11.988, 7.565, 23.672], [11.304, 10.355, 23.672], [10.62, 13.146, 23.672], [15.408, 4.076, 23.672], [14.724, 6.867, 23.672], [14.04, 9.658, 23.672], [13.356, 12.448, 23.672], [7.199, 6.169, 23.672], [6.515, 8.96, 23.672], [16.092, 11.751, 23.672]]}, "notes_on_the_results": {"warnings": ["The ceramic's top, from which the height is taken, is at its highest O, and 0.23 Å above the bare face's. Of the atoms in its outer 1 Å, 1 of 8 O has risen by 0.23 Å and 3 of 8 O have sunk by 0.22 to 0.30 Å. The rest have kept their heights within 0.1 Å."]}, "run_times": ["search of a film's placings with PET-MAD (156 atoms): 159 s on 16 vCPUs (AMD EPYC).", "r²SCAN+rVV10 relaxation of a slab, 5 runs (60 to 156 atoms): 82 to 857 s each on 16 vCPUs (AMD EPYC, Intel Xeon).", "r²SCAN+rVV10 levels of a slab (156 atoms): 183 s on 16 vCPUs (Intel Xeon)."]}